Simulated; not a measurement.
{"formula": "SnWO4", "space_group": "Cmmm", "property": "a calculation that gave no result", "of": {"calculation": "magnetocrystalline anisotropy", "settings": {"functional": "r2SCAN", "self-consistent": false}}, "method": {"name": "magnetocrystalline anisotropy, for the crystal as relaxed in r²SCAN", "program": "dft"}, "notes": ["The remaining notes are on the crystal's structure and ground state.", "The ground state's two gaps alone don't show whether spin–orbit coupling has inverted the bands.", "r²SCAN can choose the wrong magnetic order, or give one to a crystal that really has none."], "caution": "The crystal's structure or ground state is in some doubt; see the notes after the results.", "structure": {"cell": {"a": 7.02, "b": 6.753, "c": 5.949}, "sites": [["Sn", "2a", 0, 0, 0], ["Sn", "2d", 0, 0, 0.5], ["W", "4l", 0, 0.5, 0.2796], ["O", "4g", 0.3085, 0, 0], ["O", "4h", 0.2834, 0, 0.5], ["O", "8n", 0, 0.2068, 0.253]], "relaxed_in": "r²SCAN", "starting_structure": "a calculated one from the Alexandria database"}, "ground_state": {"method": "r²SCAN", "program": "dft", "energy_above_hull_meV_per_atom": 181, "magnetic_order": "antiferromagnetic"}, "notes_on_the_results": {"notes": ["The anisotropy is not settled, since the spins' response to spin–orbit coupling could not be solved in second variation. Self-consistent runs, which don't need that response, weren't made.", "The remaining notes are on the crystal's structure and ground state.", "The crystal's relaxation began in space group Cmmm with 6 atoms in the primitive cell, and didn't keep that symmetry.", "Another structure of this formula, a measured one (COD 9007595) in space group Pnna, lies 179 meV per atom below the crystal.", "Against the structure on which the magnetic orders were first compared, the lowest one's relaxation strains the crystal by up to 3.0% and shifts atoms by up to 0.18 Å.", "In r²SCAN, a gap as narrow as this crystal's is often half the real one, or less."]}, "run_times": {"this_calculation": ["r²SCAN single point with force-theorem magnetic anisotropy, stopped by an error (24 atoms, 192 k-points, spin-polarised): 95 s on 16 vCPUs (AMD EPYC).", "r²SCAN single point (24 atoms, 192 k-points, spin-polarised): 37 s on 16 vCPUs (AMD EPYC).", "pymatgen, Ewald sums of magnetic dipoles: 1 s on 4 vCPUs (Intel Xeon).", "Together these used 35 vCPU-minutes."]}}